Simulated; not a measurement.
{"formula": "LiGe3SbTe5", "space_group": "R3m", "property": "spin–orbit splittings at the band edges", "method": {"name": "r²SCAN with spin–orbit coupling", "program": "dft", "known_error": "In our tests on 11 semiconductors with no atom heavier than tellurium, r²SCAN's split-off energies were typically 5% under the measured ones (in Carrier and Wei, arXiv:cond-mat/0403409), while its gaps are usually too narrow, and its spin splittings have had only one test against measurement (Sakano et al., arXiv:1205.3005)."}, "notes": ["The bands, and so the gap, were made self-consistent with spin–orbit coupling, with no atom moved.", "Coordinates of k are in the reciprocal axes of the conventional cell.", "The remaining notes are on the crystal's structure and ground state.", "Without spin–orbit coupling, a narrow gap in r²SCAN+rVV10 of a compound of Sb, Te, Hg or Tl can be too wide as well as too narrow.", "With spin–orbit coupling a gap in r²SCAN+rVV10 is usually too narrow, so it needn't be nearer the real one than the gap without."], "values": {"r²SCAN_gap_without_the_coupling_eV": 0.82, "r²SCAN_gap_with_the_coupling_eV": 0.51, "valence_top_at": "near k = (0.06, 0.01, 1.19)", "conduction_bottom_at": "near k = (0.01, 0, 1.49)", "valence_spin_splitting_meV": 140, "conduction_spin_splitting_meV": 5, "conduction_spin_splitting_coefficient_α_eV_Å": 0.32}, "structure": {"cell": {"a": 4.221, "c": 53.179}, "sites": [["Li", "3a", 0, 0, 0], ["Ge", "3a", 0, 0, 0.1959], ["Ge", "3a", 0, 0, 0.397], ["Ge", "3a", 0, 0, 0.7962], ["Sb", "3a", 0, 0, 0.6009], ["Te", "3a", 0, 0, 0.1018], ["Te", "3a", 0, 0, 0.3032], ["Te", "3a", 0, 0, 0.5013], ["Te", "3a", 0, 0, 0.7025], ["Te", "3a", 0, 0, 0.9003]], "relaxed_in": "r²SCAN+rVV10", "starting_structure": "a calculated one from the Materials Project"}, "ground_state": {"method": "r²SCAN+rVV10", "program": "dft", "energy_above_hull_meV_per_atom": 33, "magnetic_order": "none"}, "notes_on_the_results": {"notes": ["Without the coupling, neither edge is a threefold level that lies clear of the other bands, so no split-off energy is given.", "Spins at the valence edge: the band's two branches lie 144 meV apart. The edge lies 0.108 Å⁻¹ from the zone-boundary point k = (0, 0, 1.5), where time reversal makes them meet, and 175 meV higher than the band there. That is more than the splitting, so the edge has been moved by something else, and no linear coefficient describes it. Close to that point the band's branches part by 2αk, with α of 1.01 eV Å across [0 0 1] and next to nothing along it, which doesn't count as the edge's.", "Spins at the conduction edge: the band's two branches lie 5.1 meV apart. The edge lies 0.008 Å⁻¹ from the zone-boundary point k = (0, 0, 1.5), where time reversal makes them meet, and 1.7 meV lower than the band there. Near that point they part by 2αk, with a linear coefficient α of 0.32 eV Å across [0 0 1] and next to nothing along it. The spins circle round the point at right angles to k, in Rashba's pattern. Their component along any one axis makes up at most 50% of their squared length, with each direction of k weighted by its splitting squared. Rashba's pattern makes up 100% of the spins' squared length, with the same weights."]}, "run_times": {"this_property": ["r²SCAN single point, 2 runs (10 atoms): 9 s (49 k-points) and 9 s (169 k-points) on 4 vCPUs (Intel Xeon 6975P-C).", "r²SCAN single point with band energies, 4 runs (10 atoms, 100 k-points): from 16 s (bands at 31 k-points) to 39 s (bands at 24 k-points) on 4 vCPUs, summing to 1.7 min.", "r²SCAN+SOC single point with band energies (10 atoms, 64 k-points, with a search for the band edges over many further k-points): 37 s on 16 vCPUs (Intel Xeon).", "Together these used 18 vCPU-minutes."]}}